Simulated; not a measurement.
{"formula": "Cu2TiSn", "space_group": "Pmmn", "property": "orbital make-up of the electronic states", "method": {"name": "r²SCAN, with Löwdin's projections of the states", "program": "our DFT code", "known_error": "In our tests on 61 crystals, our DFT code and VASP agreed within 0.05 eV on a centre and 1 point on a share nine times in ten, but another choice of orbitals often changes a share by 10 to 60% of itself, and typically moves a centre by 0.1 eV, or by 0.3 for an early metal's d and 0.7 for a metal's p."}, "notes": ["Our DFT code projects the states on free atoms' orbitals, made orthogonal by Löwdin's method, and our own script averages over energy, so counts and shares are approximate.", "A shell's centre is the mean energy of the middle 80% of its filled states, over all its element's atoms, and its marks are the means around their 10% and 90% points. Its count includes its share of the bonds, so a formally empty shell has one too.", "Energies are from the Fermi level, and states are counted down to −12 eV, or −17 for Ti 3d, Sn 5s and Sn 5p. A shell may have gaps between its marks, so its centre is a mean and needn't be a level. Weight in a distant band can pull a mark far out, and the centre too.", "Densities of states are of both spins, and are converged to about 5%, except beside narrow peaks and in dips. Those at the Fermi level are averaged over about 0.1 eV, so beside a steep edge they take in its tail.", "The rest of the states lies in shells that aren't named, such as most elements' outer s, or in no orbital, as between the atoms. Most metals' empty p shells aren't projected on, so their neighbours' counts and shares take in part of that weight.", "These states are calculated without spin–orbit coupling, which would split Sn 5p."], "values": {"filled_shells": {"Cu 3d": {"electrons_per_atom": 9.7, "centre_eV": -3.39, "lower_mark_eV": -4.3, "upper_mark_eV": -2.4}, "Ti 3d": {"electrons_per_atom": 3.0, "centre_eV": -1.68, "lower_mark_eV": -4.7, "upper_mark_eV": -0.2}, "Sn 5s": {"electrons_per_atom": 1.4, "centre_eV": -8.41, "lower_mark_eV": -10.0, "upper_mark_eV": -3.4}, "Sn 5p": {"electrons_per_atom": 3.4, "centre_eV": -3.56, "lower_mark_eV": -6.0, "upper_mark_eV": -1.0}}, "states_at_the_fermi_level_per_eV_per_atom": 0.6, "mean_states_per_eV_per_atom_in_ranges_from_the_fermi_level": {"−1.5 to 0 eV": 0.57, "−0.3 to 0 eV": 0.54, "0 to 0.3 eV": 0.65, "0 to 1.5 eV": 0.72}, "shares_at_the_fermi_level_percent": {"Ti 3d": 68, "Cu 3d": 9, "Sn 5p": 7, "Sn 5s": 1, "the rest": 15}, "states_at_the_fermi_level_per_eV_per_atom_of_its_element": {"Cu 3d": 0.11, "Ti 3d": 1.64, "Sn 5s": 0.014, "Sn 5p": 0.18}}, "structure": {"origin_choice": 2, "cell": {"a": 4.198, "b": 5.538, "c": 5.397}, "sites": [["Cu", "4e", 0.25, 0.5219, 0.1663], ["Ti", "2a", 0.25, 0.25, 0.6175], ["Sn", "2b", 0.25, 0.75, 0.7376]], "relaxed_in": "r²SCAN", "starting_structure": "a calculated one from the Alexandria database"}, "ground_state": {"method": "r²SCAN", "program": "our DFT code", "energy_above_hull_meV_per_atom": 104, "magnetic_order": "none"}, "notes_on_the_results": {"notes": ["Within 1.5 eV of the Fermi level the density of states, per eV and atom and averaged over about 0.1 eV, is highest (1.26) at +1.10 eV. It stays above half of that from +0.78 to +1.28 eV. Within 1.5 eV of the Fermi level it is lowest (0.44) at +1.35 eV."]}, "run_times": {"this_property": ["Our DFT code, r²SCAN single point with density of states (8 atoms, 441 k-points, 2,304-point k-mesh for the density of states): 32 s on 16 vCPUs (Intel Xeon)."]}}